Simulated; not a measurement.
{"formula": "Lu4Ru7Ge6", "space_group": "Im-3m", "property": "plasma frequency and Fermi velocity", "method": {"name": "r²SCAN", "program": "The DFT code and BoltzTraP2 26.3.1", "known_error": "In our tests on 28 metals, its plasma frequencies missed the measured ones by 13% in the median and were mostly too high, most of all in the magnets Fe and FeSn, at 1.7 and 2.6 times the measured."}, "notes": ["BoltzTraP2 interpolated the bands from 195 irreducible k-points. The sums over the Fermi surface are at 300 K, without spin–orbit coupling. The plasma frequency is Drude's, unscreened. All electrons are taken to have one mean free path λ, which isn't calculated. Correlations that make electrons heavier are left out."], "structure": {"cell": {"a": 8.239}, "sites": [["Lu", "8c", 0.25, 0.25, 0.25], ["Ru", "2a", 0, 0, 0], ["Ru", "12d", 0.25, 0, 0.5], ["Ge", "12e", 0.3143, 0, 0]], "relaxed_in": "r²SCAN", "starting_structure": "a measured one from the Crystallography Open Database"}, "values": {"plasma_frequency_eV": 2.23, "rms_fermi_velocity_1e5_m_per_s": 2.22, "resistivity_times_mean_free_path_1e-16_ohm_m2": 25.2}, "ground_state": {"method": "r²SCAN", "program": "dft", "energy_above_hull_meV_per_atom": 3, "magnetic_order": "none"}, "notes_on_the_results": {"notes": ["On their own k-mesh, these sums have 0.63 states per eV and atom at the Fermi level."]}, "run_times": {"this_property": ["r²SCAN single point with band energies (17 atoms, 6×6×6 k-mesh, bands at 20 k-points): 19 s on 4 vCPUs (AMD EPYC).", "r²SCAN single point with band energies, 6 runs (17 atoms, 6×6×6 k-mesh): from 12 s (bands at 35 k-points) to 52 s (bands at 320 k-points) on 16 vCPUs (AMD EPYC), summing to 3.4 min.", "BoltzTraP2, band interpolation and Boltzmann transport, 4 runs (17 atoms, 12 bands): from 4 s (20 irreducible k-points) to 6 s (195 irreducible k-points) on 4 vCPUs (AMD EPYC), summing to 19 s.", "Together these used 56 vCPU-minutes."]}}